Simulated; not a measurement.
{"formula": "CsSr2Br5", "space_group": "Immm", "property": "Bader charges", "method": {"name": "r²SCAN+rVV10, with Bader's analysis of the density", "program": "our DFT code", "known_error": "In our tests on over 100 crystals, our DFT code's and VASP's mean charges of an element differed by 0.01 e in the median, and by about 0.3 e at most, in perchlorates, where our DFT code's match a calculation with all the electrons."}, "notes": ["A Bader charge is not an oxidation state: in a salt it's usually smaller, and in an alloy it also counts how the atoms share the space.", "Our own script averages the atoms' charges, and gives any maximum of the density on a bond between two like atoms of a non-metal or metalloid to those atoms.", "The remaining notes are on the crystal's structure and ground state.", "The gap of a halide in r²SCAN+rVV10 is typically 25 to 35% too narrow, by our tests."], "values": {"mean_charges_e": {"Cs": 0.86, "Sr": 1.59, "Br": -0.81}, "mean_basin_volumes_Å3": {"Cs": 40.2, "Sr": 19.2, "Br": 40.7}}, "structure": {"cell": {"a": 4.606, "b": 7.687, "c": 16.035}, "sites": [["Cs", "2a", 0, 0, 0], ["Sr", "4j", 0.5, 0, 0.3141], ["Br", "2d", 0.5, 0, 0.5], ["Br", "8l", 0, 0.2628, 0.3454]], "relaxed_in": "r²SCAN+rVV10", "starting_structure": "a calculated one from the Alexandria database"}, "ground_state": {"method": "r²SCAN+rVV10", "program": "our DFT code", "energy_above_hull_meV_per_atom": 28, "magnetic_order": "none"}, "notes_on_the_results": {"notes": ["The remaining notes are on the crystal's structure and ground state.", "The crystal lies 28 meV per atom above another structure of this formula, one built by analogy with a form of Sr₂InBr₅, in space group P2_1/c."]}, "run_times": {"this_property": ["Our DFT code, r²SCAN+rVV10 single point with Bader charges (8 atoms, 135 k-points): 32 s on 4 vCPUs (Intel Xeon)."]}}